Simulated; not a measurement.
{"formula": "YPdZn2", "space_group": "Cmcm", "property": "surface energy and work function", "of": {"face": "(0 0 1)", "termination": "Zn, with YPd at 1.32 Å beneath it as cut"}, "method": {"name": "r²SCAN on a slab", "program": "dft", "known_error": "In our r²SCAN tests, work functions were 0.2 eV too low on average and up to 0.7 (37 faces of 16 crystals), and five elements' mean surface energies within 21% of measurement; compounds' are untested."}, "notes": ["The surface stress is rough: in our test on one face of a metal, it went from 0.8 to 1.9 N/m with the mesh and the thickness.", "The cut breaks 19.2 Y–Zn (3.10 Å), 9.6 Pd–Zn (2.64 Å) and 4.8 Zn–Zn (2.67 Å) bonds per nm², for the two new faces together.", "The slab is bare and stoichiometric. A learned potential (PET-OMat) chose its cut and starting positions, from which r²SCAN relaxed it. A reconstruction may have been missed, and no other thickness was tried."], "structure": {"cell": {"a": 4.322, "b": 9.621, "c": 6.982}, "sites": [["Y", "4c", 0, 0.0784, 0.25], ["Pd", "4c", 0, 0.7877, 0.25], ["Zn", "8f", 0, 0.3682, 0.0605]], "relaxed_in": "r²SCAN", "starting_structure": "a calculated one from the Alexandria database", "slab": {"atoms": 16, "thickness_A": 14.0, "surface_cell": {"a": 4.32, "b": 5.27, "gamma": 65.8}}}, "values": {"surface_energy_J_per_m2": 1.28, "work_function_eV": 4.15, "tensile_surface_stress_averaged_over_directions_N_per_m": 1.3, "outer_atoms_move_out_from_slab_middle_A": {"Zn": -0.08}}, "ground_state": {"method": "r²SCAN", "program": "dft", "energy_above_hull_meV_per_atom": 19, "magnetic_order": "none"}, "run_times": {"this_property": ["The learned potential PET-OMat, first guess at the structure, which DFT may not use (8 atoms): 8 s on 4 vCPUs (AMD EPYC).", "The learned potential PET-OMat, screening and relaxations of candidate slabs, 3 runs (at most 112 atoms): from 39 s (1 face) to 2.4 min (13 faces) on 16 vCPUs (AMD EPYC), summing to 3.8 min.", "r²SCAN relaxation in a fixed cell, 3 runs (cell with vacuum): from 33 s (16 atoms, 81 k-points, 4 steps) to 65 s (24 atoms, 45 k-points, 5 steps) on 16 vCPUs (Intel Xeon), summing to 2.4 min.", "r²SCAN single point, 6 runs: from 27 s (8 atoms, 1,456 k-points) to 78 s (24 atoms, 91 k-points, cell with vacuum) on 16 vCPUs (Intel Xeon), summing to 4.7 min.", "Together these used 2.9 vCPU-hours.", "These runs were for 3 cuts of its faces together."]}}